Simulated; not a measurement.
{"formula": "LaFeC2", "space_group": "Cc", "property": "orbital make-up of the electronic states", "method": {"name": "r²SCAN, with Löwdin's projections of the states", "program": "our DFT code", "known_error": "In our tests on 61 crystals, our DFT code and VASP agreed within 0.05 eV on a centre and 1 point on a share nine times in ten, but another choice of orbitals often changes a share by 10 to 60% of itself, and typically moves a centre by 0.1 eV, or by 0.3 for an early metal's d and 0.7 for a metal's p."}, "notes": ["Our DFT code projects the states on free atoms' orbitals, made orthogonal by Löwdin's method, and our own script averages over energy, so counts and shares are approximate.", "A shell's centre is the mean energy of the middle 80% of its filled states, over all its element's atoms, and its marks are the means around their 10% and 90% points. Its count includes its share of the bonds, so a formally empty shell has one too.", "Energies are from the Fermi level, and states are counted down to −12 eV, or −17 for La 5d and C 2p. A shell may have gaps between its marks, so its centre is a mean and needn't be a level. Weight in a distant band can pull a mark far out, and the centre too.", "Densities of states are of both spins, and are converged to about 5%, except beside narrow peaks and in dips. Those at the Fermi level are averaged over about 0.1 eV, so beside a steep edge they take in its tail.", "The rest of the states lies in shells that aren't named, such as most elements' outer s, or in no orbital, as between the atoms. Most metals' empty p shells aren't projected on, so their neighbours' counts and shares take in part of that weight.", "The d shell of La is wide enough to take in part of the neighbours' states, so its weight in the filled states and at the Fermi level can be too high.", "The f shell of La is empty in the free atom, so its count is mixed in from other states, and its weight in the filled states and at the Fermi level depends much on the projection.", "The remaining notes are on the crystal's structure and ground state.", "r²SCAN puts the magnetic metals Cr, Fe and Co too low in energy beside many of their compounds, so one that has been made can seem unstable, most of all where that element is among its competing phases.", "r²SCAN can give a metal moments that are too large, or that the real one lacks, and can choose the wrong order."], "caution": "The crystal's structure or ground state is in some doubt; see the notes after the results.", "structure": {"cell": {"a": 5.508, "b": 5.514, "c": 7.532, "beta": 102.38}, "sites": [["La", "4a", 0, 0.0785, 0], ["Fe", "4a", 0.0445, 0.4372, 0.7048], ["C", "4a", 0.3261, 0.184, 0.7823], ["C", "4a", 0.473, 0.0748, 0.9354]], "relaxed_in": "r²SCAN", "starting_structure": "a calculated one from the Open Quantum Materials Database"}, "values": {"filled_shells": {"La 5d": {"electrons_per_atom": 2.0, "centre_eV": -3.39, "lower_mark_eV": -9.3, "upper_mark_eV": -0.6}, "La 4f": {"electrons_per_atom": 0.2, "centre_eV": -2.15, "lower_mark_eV": -6.1, "upper_mark_eV": -0.4}, "Fe 3d": {"electrons_per_atom": 6.6, "centre_eV": -2.26, "lower_mark_eV": -5.1, "upper_mark_eV": -0.6}, "C 2p": {"electrons_per_atom": 3.2, "centre_eV": -4.74, "lower_mark_eV": -9.9, "upper_mark_eV": -1.6}}, "states_at_the_fermi_level_per_eV_per_atom": 0.051, "mean_states_per_eV_per_atom_in_ranges_from_the_fermi_level": {"−1.5 to 0 eV": 0.53, "−0.3 to 0 eV": 0.22, "0 to 0.3 eV": 0.11, "0 to 1.5 eV": 0.43}, "shares_at_the_fermi_level_percent": {"Fe 3d": 50, "La 5d": 20, "C 2p": 19, "La 4f": 5, "the rest": 6}, "states_at_the_fermi_level_per_eV_per_atom_of_its_element": {"La 5d": 0.041, "La 4f": 0.01, "Fe 3d": 0.1, "C 2p": 0.02}}, "ground_state": {"method": "r²SCAN", "program": "our DFT code", "energy_above_hull_meV_per_atom": 41, "magnetic_order": "antiferromagnetic"}, "notes_on_the_results": {"notes": ["Within 1.5 eV of the Fermi level the density of states, per eV and atom and averaged over about 0.1 eV, is highest (0.78) at the upper end of that range. Within 1.5 eV of the Fermi level it is lowest (0.041) at +0.05 eV.", "The remaining notes are on the crystal's structure and ground state.", "Another structure of this formula, one built by analogy in space group Amm2, lies 12 meV per atom below the crystal."]}, "run_times": {"this_property": ["Our DFT code, r²SCAN single point with density of states (8 atoms, 405 k-points, 2,601-point k-mesh for the density of states, spin-polarised): 2.3 min on 16 vCPUs (AMD EPYC)."]}}